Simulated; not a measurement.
{"formula": "SrAcON", "space_group": "P4/mmm", "property": "electric field gradients and quadrupole couplings", "method": {"name": "r²SCAN", "program": "dft", "known_error": "In our tests on 74 crystals, 83 quadrupole couplings of various elements lay typically 10% from the measured ones, and within 25% four times in five, though small ones can be far off."}, "notes": ["The gradients are for atoms at rest. Vzz is the tensor's principal value of largest size. A coupling is the size of eQVzz/h, for the isotope's tabulated quadrupole moment Q (Stone, IAEA, INDC(NDS)-0833, 2021).", "We haven't compared a gradient at Ac with measurement, so the known error doesn't cover it.", "The values leave out spin–orbit coupling.", "The remaining notes are on the crystal's structure and ground state.", "With spin–orbit coupling a gap in r²SCAN is usually too narrow, so it needn't be nearer the real one than the gap without."], "caution": "The crystal's structure or ground state is in some doubt; see the notes after the results.", "structure": {"cell": {"a": 3.817, "c": 5.326}, "sites": [["Sr", "1a", 0, 0, 0], ["Ac", "1d", 0.5, 0.5, 0.5], ["O", "1c", 0.5, 0.5, 0], ["N", "1b", 0, 0, 0.5]], "relaxed_in": "r²SCAN", "starting_structure": "a calculated one from the Open Quantum Materials Database"}, "values": {"sites": {"Sr": {"Vzz_1e21_V_per_m2": -8.81, "asymmetry": 0.0, "isotope": "87Sr", "quadrupole_coupling_size_MHz": 65.0, "highest_NQR_line_MHz": 10.8}, "Ac": {"Vzz_1e21_V_per_m2": 23.6, "asymmetry": 0.0}, "O": {"Vzz_1e21_V_per_m2": -1.79, "asymmetry": 0.0, "isotope": "17O", "quadrupole_coupling_size_MHz": 1.11, "highest_NQR_line_MHz": 0.333}, "N": {"Vzz_1e21_V_per_m2": 1.8, "asymmetry": 0.0, "Vzz_axis": "along c (towards a neighbouring Sr)", "isotope": "14N", "quadrupole_coupling_size_MHz": 0.889, "highest_NQR_line_MHz": 0.666}}}, "ground_state": {"method": "r²SCAN", "program": "dft", "energy_above_hull_meV_per_atom": 32, "magnetic_order": "none"}, "notes_on_the_results": {"notes": ["By Löwdin's projections, N's p orbital along the axis of Vzz holds 1.35 electrons, and the two across it 1.39 each on average. These counts move charge from anions to cations, so they compare only between sites with like neighbours, and to about 0.03 electron. In our tests an imbalance of under 0.2 electron followed the gradient poorly.", "The remaining notes are on the crystal's structure and ground state.", "In r²SCAN, a gap as narrow as this crystal's is often half the real one, or less."]}, "run_times": {"this_property": ["r²SCAN single point with electric field gradients (4 atoms, 490 k-points): 8 s on 4 vCPUs (Intel Xeon).", "r²SCAN single point (4 atoms, 490 k-points): 11 s on 4 vCPUs (Intel Xeon).", "Together these used 76 vCPU-seconds."]}}